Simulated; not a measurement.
{"formula": "LaMnS3", "space_group": "Pnma", "property": "Bader charges", "method": {"name": "r²SCAN, with Bader's analysis of the density", "program": "our DFT code", "known_error": "In our tests on over 100 crystals, our DFT code's and VASP's mean charges of an element differed by 0.01 e in the median, and by about 0.3 e at most, in perchlorates, where our DFT code's match a calculation with all the electrons."}, "notes": ["Sites are numbered by element in the order of the structure's list, and are given only where an element's atoms differ by 0.05 e or more.", "A Bader charge is not an oxidation state: in a salt it's usually smaller, and in an alloy it also counts how the atoms share the space.", "Our own script averages the atoms' charges, and gives any maximum of the density on a bond between two like atoms of a non-metal or metalloid to those atoms.", "Electrons between the atoms, as in an electride, count as an atom's unless the density has a maximum there.", "The remaining notes are on the crystal's structure and ground state.", "r²SCAN can give a metal moments that are too large, or that the real one lacks, and can choose the wrong order."], "caution": "The crystal's structure or ground state is in some doubt; see the notes after the results.", "values": {"mean_charges_e": {"La": 1.92, "Mn": 1.33, "S": -1.08}, "charges_of_unlike_sites_e": {"S1": -1.13, "S2": -1.11, "S3": -1.01}, "mean_basin_volumes_Å3": {"La": 19.9, "Mn": 10.3, "S": 23.8}}, "structure": {"cell": {"a": 7.936, "b": 3.928, "c": 13.03}, "sites": [["La", "4c", 0.0804, 0.25, 0.1676], ["Mn", "4c", 0.3482, 0.25, 0.947], ["S", "4c", 0.2074, 0.25, 0.7897], ["S", "4c", 0.3387, 0.25, 0.5089], ["S", "4c", 0.4736, 0.25, 0.1077]], "relaxed_in": "r²SCAN", "starting_structure": "a calculated one from the Open Quantum Materials Database"}, "ground_state": {"method": "r²SCAN", "program": "our DFT code", "energy_above_hull_meV_per_atom": 40, "magnetic_order": "antiferromagnetic"}, "notes_on_the_results": {"notes": ["The remaining notes are on the crystal's structure and ground state.", "Against the structure on which the magnetic orders were first compared, the lowest one's relaxation shifts atoms by up to 0.05 Å.", "The ground state's bands, in r²SCAN, touch or overlap only slightly, and that functional can close a real gap."]}, "run_times": {"this_property": ["Our DFT code, r²SCAN single point with Bader charges (20 atoms, 224 k-points, spin-polarised): 1.7 min on 16 vCPUs (AMD EPYC)."]}}